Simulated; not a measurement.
{"formula": "In6S7", "space_group": "P2_1/m", "property": "the band gap in LAK, TASK, mTASK or HLE17, semilocal stand-ins for a hybrid", "method": {"name": "a meta-GGA made for gaps, starting from the crystal as relaxed in r²SCAN", "program": "VASP 6.6.1", "settings": {"functional": "LAK"}, "run_in": "LAK", "in_general": "Each meta-GGA is self-consistent on the ground state's structure and magnetic order, without spin–orbit coupling. Against measured gaps, our mean signed errors for s–p semiconductors and for insulators over 4.5 eV were: TASK +0.1 and −0.5 eV, mTASK +0.4 and +0.5, LAK −0.2 and −2.4, HLE17 −0.3 and −1.7, and r²SCAN −0.6 and −2.5. All were low for oxides with empty d shells, and TASK averaged −0.7 in oxides and fluorides. VASP gives the levels, and our own scripts find the band edges. Any check in GPAW calls Libxc through a wrapper of our own for LAK and HLE17, and makes some of its PAW files afresh."}, "structure": {"cell": {"a": 9.168, "b": 3.906, "c": 17.39, "beta": 101.98}, "sites": [["In", "2e", 0.0239, 0.25, 0.1035], ["In", "2e", 0.0711, 0.25, 0.6238], ["In", "2e", 0.327, 0.25, 0.9689], ["In", "2e", 0.4719, 0.25, 0.7768], ["In", "2e", 0.6442, 0.25, 0.4531], ["In", "2e", 0.8172, 0.25, 0.6875], ["S", "2e", 0.1163, 0.25, 0.8485], ["S", "2e", 0.1671, 0.25, 0.4971], ["S", "2e", 0.2381, 0.25, 0.2286], ["S", "2e", 0.537, 0.25, 0.0894], ["S", "2e", 0.5583, 0.25, 0.5898], ["S", "2e", 0.7511, 0.25, 0.324], ["S", "2e", 0.8313, 0.25, 0.9675]], "relaxed_in": "r²SCAN", "starting_structure": "a measured one from the Crystallography Open Database"}, "values": {"band_gap_in_LAK_in_eV": 0.68, "excess_of_the_least_direct_gap_over_the_band_gap_in_LAK_in_eV": 0}, "notes_on_the_results": {"notes": ["Band gap in LAK, by VASP, on the structure that r²SCAN gave: 0.68 eV, direct, at the zone-boundary point k = (0, 0, 0.5). Here k is in the reciprocal axes of the conventional cell.", "Band gap in r²SCAN itself, by our DFT code in the ground state: 0.46 eV, direct, at the zone-boundary point k = (0, 0, 0.5)."]}, "run_times": {"this_calculation": ["VASP, LAK ground state and band-edge search (26 atoms, 36 k-points): 95 min on 16 vCPUs (AMD EPYC)."]}}